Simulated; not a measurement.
{"formula": "C6H4N4S", "space_group": "Pbcn", "property": "refractive index and optical absorption", "method": {"name": "r²SCAN+rVV10 by independent particles, moved to HSE06's gap, without excitons, local fields, phonons or spin–orbit coupling", "program": "dft", "known_error": "In our tests on three crystals of molecules or rare-gas atoms the refractive index was 6 to 9% too high, partly because their relaxed cells are denser than the measured ones."}, "notes": ["Local fields, which are strong in a molecule or a molecular ion, would lower the index most along its bonds, and can halve the birefringence.", "The onsets rest on HSE06's gap, which is too narrow in such crystals, and leave out excitons, which lower a real edge and so take back much of that error, or reverse it. In our two tests, that gap lay 0.3 and 0.4 eV above the measured edge of absorption.", "Coordinates of k are in the reciprocal axes of the conventional cell.", "The remaining notes are on the crystal's structure and ground state.", "In a crystal of molecules, the gap in r²SCAN+rVV10 was typically 35 to 45% narrower than by G₀W₀ in our tests."], "values": {"refractive_index_at_long_wavelengths": 1.95, "electronic_permittivity": 3.8, "refractive_index_at_589_nm": 2.05, "refractive_index_at_589_nm_by_polarisation": {"along a": 1.67, "along b": 2.42, "along c": 1.98}, "birefringence_at_long_wavelengths": 0.606, "birefringence_at_589_nm": 0.75, "abbe_number": 11, "onset_of_direct_absorption_at_1_per_μm_eV": 3.17, "onset_above_band_gap_eV": 0.13, "onset_of_direct_absorption_at_10_per_μm_eV": 3.43, "direct_absorption_at_589_nm_per_μm": 0, "efficiency_of_an_ideal_solar_cell_0.5_μm_thick_by_direct_absorption_percent": 3.2}, "structure": {"cell": {"a": 3.817, "b": 13.529, "c": 12.677}, "sites": [["C", "8d", 0.0829, 0.0691, 0.1981], ["C", "8d", 0.1496, 0.1637, 0.1616], ["C", "8d", 0.1758, 0.0145, 0.6404], ["H", "8d", 0.0742, 0.3587, 0.5251], ["H", "8d", 0.1234, 0.2369, 0.5623], ["N", "8d", 0.2001, 0.3081, 0.5707], ["N", "8d", 0.2449, 0.417, 0.0903], ["S", "4c", 0, 0.2532, 0.25]], "relaxed_in": "r²SCAN+rVV10", "starting_structure": "a measured one from the Crystallography Open Database"}, "ground_state": {"method": "r²SCAN+rVV10", "program": "dft", "energy_above_hull_meV_per_atom": 251, "magnetic_order": "none"}, "notes_on_the_results": {"notes": ["Every transition is moved up by 0.71 eV, which makes the least direct gap 3.05 eV, as in HSE06. That is also its band gap, to within 0.02 eV.", "The transition across r²SCAN+rVV10's least direct gap, at the zone-boundary point k = (0.5, 0.5, 0), is forbidden or nearly so: its Kane energy 2|p|²/m is under 0.01 eV. The first transition at that point whose mean Kane energy is 1 eV or more lies 0.65 eV higher.", "Some polarisation reaches 1 per μm at 3.10 eV, and at 3.22 eV all of them do, a spread of 0.12 eV. By axis, it is first reached at 3.21 eV along a, 3.10 eV along b and 3.22 eV along c.", "Up to 10 eV, the mean ε₂, smoothed by 0.1 eV, has peaks of 4.3 at 3.8 eV, 5.8 at 5.8 eV, 2.6 at 6.5 eV and 3.6 at 8.2 eV.", "Sunlight (AM1.5G) offers 1.6 mA/cm² above the band gap of 3.04 eV, of which a film 500 nm thick on a mirror, with no reflection at its front, absorbs 1.3. With only the radiative loss of a perfect absorber with that gap, a film's efficiency would be 3.2%."]}, "run_times": {"this_property": ["HSE06 single point with band energies (60 atoms, 24 k-points, bands at 5 k-points): 24 s on 32 vCPUs (AMD EPYC).", "r²SCAN+rVV10 single point with independent-particle optics (60 atoms, 28 k-points, 14-point k-mesh for the optics, 261 bands, k·p interpolation between the k-points): 66 s on 16 vCPUs (Intel Xeon).", "r²SCAN+rVV10 single point with independent-particle optics (60 atoms, 28 k-points, 1 k-point for the optics, 80 empty bands): 28 s on 16 vCPUs (Intel Xeon).", "Together these used 38 vCPU-minutes."]}}